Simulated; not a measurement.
{"formula": "C20H12ClFO2S", "space_group": "P-1", "property": "refractive index and optical absorption", "method": {"name": "r²SCAN+rVV10 by independent particles, moved to HSE06's gap, without excitons, local fields, phonons or spin–orbit coupling", "program": "dft", "known_error": "In our tests on three crystals of molecules or rare-gas atoms the refractive index was 6 to 9% too high, partly because their relaxed cells are denser than the measured ones."}, "notes": ["Local fields, which are strong in a molecule or a molecular ion, would lower the index most along its bonds, and can halve the birefringence, though they hardly changed a carbonate's.", "The onsets rest on HSE06's gap, which is too narrow in such crystals, and leave out excitons, which lower a real edge and so take back much of that error, or reverse it. In our two tests, that gap lay 0.3 and 0.4 eV above the measured edge of absorption.", "Coordinates of k are in the reciprocal axes of the conventional cell.", "The remaining notes are on the crystal's structure and ground state.", "In a crystal of molecules, the gap in r²SCAN+rVV10 was typically 35 to 45% narrower than by G₀W₀ in our tests."], "structure": {"cell": {"a": 8.248, "b": 9.231, "c": 11.003, "alpha": 73.64, "beta": 84.69, "gamma": 72.71}, "sites": [["C", "2i", 0.0089, 0.4302, 0.2852], ["C", "2i", 0.0167, 0.9779, 0.1939], ["C", "2i", 0.0298, 0.9392, 0.715], ["C", "2i", 0.1097, 0.0509, 0.8632], ["C", "2i", 0.1116, 0.2914, 0.2647], ["C", "2i", 0.1154, 0.5287, 0.6191], ["C", "2i", 0.1244, 0.6347, 0.5008], ["C", "2i", 0.1459, 0.4954, 0.1053], ["C", "2i", 0.2009, 0.3307, 0.1473], ["C", "2i", 0.1984, 0.8867, 0.6781], ["C", "2i", 0.2048, 0.5825, 0.9959], ["C", "2i", 0.2299, 0.3776, 0.6452], ["C", "2i", 0.245, 0.591, 0.4117], ["C", "2i", 0.2787, 0.9975, 0.8285], ["C", "2i", 0.32, 0.2465, 0.0749], ["C", "2i", 0.3235, 0.916, 0.7359], ["C", "2i", 0.3262, 0.4985, 0.9258], ["C", "2i", 0.3557, 0.4404, 0.4418], ["C", "2i", 0.3513, 0.3318, 0.5571], ["C", "2i", 0.3809, 0.334, 0.9663], ["H", "2i", 0.0349, 0.7511, 0.4762], ["H", "2i", 0.0764, 0.1165, 0.9339], ["H", "2i", 0.1495, 0.9372, 0.1688], ["H", "2i", 0.161, 0.7099, 0.9662], ["H", "2i", 0.224, 0.2951, 0.736], ["H", "2i", 0.2532, 0.6714, 0.32], ["H", "2i", 0.2323, 0.8238, 0.6055], ["H", "2i", 0.3757, 0.0226, 0.8722], ["H", "2i", 0.3644, 0.1195, 0.1039], ["H", "2i", 0.3797, 0.5596, 0.8403], ["H", "2i", 0.4426, 0.216, 0.5781], ["H", "2i", 0.4553, 0.878, 0.7076], ["O", "2i", 0.0287, 0.5549, 0.1876], ["O", "2i", 0.2989, -0.0034, 0.3284], ["S", "2i", 0.1318, 0.0974, 0.3613], ["Cl", "2i", 0.4639, 0.7653, 0.1236], ["F", "2i", 0.4733, 0.3979, 0.355]], "relaxed_in": "r²SCAN+rVV10", "starting_structure": "a measured one from the Crystallography Open Database"}, "values": {"refractive_index_at_long_wavelengths": 1.9, "electronic_permittivity": 3.62, "refractive_index_at_589_nm": 2.0, "refractive_index_at_589_nm_by_polarisation": {"at 35° from a": 1.73, "at 34° from b": 1.89, "at 45° from c": 2.32}, "birefringence_at_long_wavelengths": 0.459, "birefringence_at_589_nm": 0.587, "abbe_number": 11, "onset_of_direct_absorption_at_1_per_μm_eV": 3.31, "onset_above_band_gap_eV": 0.1, "onset_of_direct_absorption_at_10_per_μm_eV": 3.33, "direct_absorption_at_589_nm_per_μm": 0, "efficiency_of_an_ideal_solar_cell_0.5_μm_thick_by_direct_absorption_percent": 2.1}, "ground_state": {"method": "r²SCAN+rVV10", "program": "dft", "energy_above_hull_meV_per_atom": 268, "magnetic_order": "none"}, "notes_on_the_results": {"notes": ["Every transition is moved up by 0.66 eV, which makes the least direct gap 3.31 eV, as in HSE06. The band gap in HSE06 is 3.21 eV, and without phonons nothing is absorbed between the two.", "The transition across r²SCAN+rVV10's least direct gap, at the zone-boundary point k = (0, 0.5, 0), is allowed: its Kane energy 2|p|²/m is 1.40 eV, as a mean over polarisations.", "Some polarisation reaches 1 per μm at 3.31 eV, and each has done so by 3.95 eV. But they don't all reach it at once until 4.15 eV.", "Up to 10 eV, the mean ε₂, smoothed by 0.1 eV, has 6 peaks, of which the lowest in energy and the most prominent are 3.1 at 3.5 eV, 2.0 at 4.3 eV, 3.4 at 5.2 eV and 5.7 at 6.0 eV.", "The remaining notes are on the crystal's structure and ground state.", "Its volume ends 5% smaller than in the measured structure from which it began. The calculation leaves out thermal and zero-point expansion."]}, "run_times": {"this_property": ["HSE06 single point with band energies (74 atoms, 12 k-points, bands at 7 k-points): 62 s on 32 vCPUs (Intel Xeon).", "r²SCAN+rVV10 single point with independent-particle optics (74 atoms, 24 k-points, 12-point k-mesh for the optics, 307 bands, k·p interpolation between the k-points): 82 s on 16 vCPUs (Intel Xeon).", "r²SCAN+rVV10 single point with independent-particle optics (74 atoms, 24 k-points, 1 k-point for the optics, 105 empty bands): 64 s on 16 vCPUs (Intel Xeon).", "Together these used 72 vCPU-minutes."]}}